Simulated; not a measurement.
{"formula": "CaMo2O4", "space_group": "Pmmn", "property": "dielectric response", "method": {"name": "r²SCAN+U (U = 2.7 eV on Mo) finite displacements for the vibrations and the Born charges, by forces and Berry phases, and HSE06 perturbation theory for the electronic permittivity, at 0 K, in its magnetic order and averaged over that order's domains", "program": "dft", "known_error": "In our tests of this method on magnetic insulators in which HSE06 gave a value, most of them with a U, the electronic permittivity was typically 5% from the measured one (12 crystals, whose mean errors reached 10%), and the static one typically 7% (15, many measured at room temperature, whose mean errors reached 21%), but no tested crystal had a moment on a 4d or 5d metal."}, "notes": ["Perturbation theory here doesn't take r²SCAN with spin, so the electronic permittivity is HSE06's, on the same structure.", "The indices and the reflectance, at normal incidence, hold well below the gap and above the vibrations, and the polarisability is by Clausius and Mossotti's relation. A single permittivity is a mean over directions, and the single index and the reflectance follow from the mean electronic permittivity. The principal indices are listed lowest first, and the birefringence is their spread.", "Tensors have x along a and y in the plane of a and b, and a Born tensor is that of the atom at its site's listed position, with a row for each direction of the field. An element's sites are numbered in the structure's order.", "The listed frequencies are harmonic, at Γ and transverse, with each degenerate set given once. Stability away from Γ wasn't calculated.", "The remaining notes are on the crystal's structure and ground state.", "The gap in r²SCAN+U may be too narrow, but a U on Mo or W can also open a gap in a crystal that is really a metal.", "r²SCAN+U can choose the wrong magnetic order, or give one to a crystal that really has none."], "caution": "The crystal's structure or ground state is in some doubt; see the notes after the results.", "structure": {"origin_choice": 2, "cell": {"a": 6.117, "b": 11.341, "c": 5.422}, "sites": [["Ca", "2a", 0.25, 0.25, 0.1504], ["Ca", "2b", 0.25, 0.75, 0.4701], ["Mo", "4c", 0, 0, 0], ["Mo", "4e", 0.25, 0.0117, 0.5161], ["O", "4e", 0.25, 0.1083, 0.8502], ["O", "4e", 0.25, 0.593, 0.1949], ["O", "8g", 0.0035, 0.6078, 0.6686]], "relaxed_in": "r²SCAN+U (U = 2.7 eV on Mo)", "starting_structure": "a calculated one from the Materials Project"}, "values": {"static_permittivity": 10.5, "electronic_permittivity": 5.22, "ionic_permittivity": 5.25, "refractive_index": 2.28, "principal_refractive_indices": [1.881, 2.455, 2.467], "birefringence": 0.585, "reflectance_below_the_gap": 0.153, "electronic_polarisability_Å3_per_formula_unit": 13.1, "static_permittivity_tensor": [[12.0, 0, 0], [0, 8.1, 0], [0, 0, 11.3]], "electronic_permittivity_tensor": [[6.09, 0, 0], [0, 3.54, 0], [0, 0, 6.03]], "born_charges_e": [{"site": "Ca1", "mean": 2.68, "tensor": [[2.0, 0, 0], [0, 3.87, 0], [0, 0, 2.18]]}, {"site": "Ca2", "mean": 2.63, "tensor": [[2.05, 0, 0], [0, 3.82, 0], [0, 0, 2.02]]}, {"site": "Mo1", "mean": 2.89, "tensor": [[3.68, 0.21, 0.19], [0.07, 1.45, 0.01], [0.34, -0.13, 3.54]]}, {"site": "Mo2", "mean": 2.91, "tensor": [[3.44, 0, 0], [0, 1.49, -0.02], [0, 0.17, 3.81]]}, {"site": "O1", "mean": -2.08, "tensor": [[-2.26, 0, 0], [0, -1.65, -0.31], [0, -0.25, -2.34]]}, {"site": "O2", "mean": -2.17, "tensor": [[-2.22, 0, 0], [0, -1.52, -0.24], [0, -0.2, -2.77]]}, {"site": "O3", "mean": -2.1, "tensor": [[-2.33, 0.08, 0.05], [-0.03, -1.8, -0.01], [0.01, 0.01, -2.17]]}], "infrared_active_frequencies_cm-1": [59, 132, 134, 149, 153, 154, 177, 182, 185, 201, 202, 214, 225, 245, 275, 276, 302, 377, 405, 416, 418, 424, 431, 437, 446, 446, 459, 460, 472, 495, 495, 514, 527, 546, 552, 611], "permittivity_that_each_adds": [0.01, 0.0, 0.35, 0.14, 0.11, 0.0, 0.01, 0.0, 0.01, 0.0, 0.02, 0.01, 0.0, 0.11, 0.23, 0.01, 0.72, 0.02, 0.01, 0.28, 0.49, 0.06, 0.02, 1.03, 0.05, 0.81, 0.16, 0.11, 0.04, 0.05, 0.03, 0.19, 0.08, 0.01, 0.08, 0.0], "other_optical_frequencies_cm-1": [43, 129, 152, 154, 159, 176, 179, 183, 187, 201, 201, 204, 214, 231, 269, 313, 368, 394, 398, 399, 405, 406, 418, 421, 426, 427, 428, 431, 434, 435, 439, 439, 442, 452, 454, 459, 460, 469, 490, 526, 532, 550, 550, 563, 575], "highest_polar_longitudinal_frequency_cm-1": 625}, "ground_state": {"method": "r²SCAN+U", "program": "dft", "energy_above_hull_meV_per_atom": 60, "magnetic_order": "antiferromagnetic"}, "notes_on_the_results": {"notes": ["Of the 5.25 that the ions add to the mean permittivity, 1.03 comes from the vibration at 437 cm⁻¹ (kinetic energy 78% O and 22% Mo), 0.81 from that at 446 cm⁻¹ (79% O and 20% Mo) and 0.72 from that at 302 cm⁻¹ (80% Ca and 13% Mo). The lowest vibration that adds 0.1 or more is at 134 cm⁻¹ (63% Ca and 32% Mo), and adds 0.35. The polar vibrations' mean frequency, weighted by what each adds and taken over inverse squares, is 289 cm⁻¹.", "The lowest optical vibration's kinetic energy is 77% Mo and 23% O, and the highest one's 84% O and 16% Mo.", "The structure's symmetry forbids piezoelectricity.", "For comparison, the crystal was relaxed again and calculated wholly in PBEsol, with a U of 4.38 eV on Mo. Its volume there is 1.2% smaller. Its gap on the k-mesh is then 2.95 eV. That gives a mean electronic permittivity of 4.74 and a static one of 10.1, with the lowest vibration at 42 cm⁻¹. That relaxation, and any run in PBEsol with phonons or Berry phases, count in this record's times, but not in its values.", "The remaining notes are on the crystal's structure and ground state.", "The crystal lies 60 meV per atom above another structure of this formula, one from the Materials Project in space group Pnma.", "In its magnetic order, a distortion shifts atoms by up to 0.09 Å, which is averaged out in the structure that is given.", "A U works against bonds between atoms of Mo or W, and favours moments in their place. In this crystal, atoms of Mo or W have moments, and their polyhedra share edges or faces. Not all such neighbours really bond. But if these do, their moments, their couplings and the gap may be false, and a form with shorter bonds may be more stable. An oxide may also seem much more stable than it is: of 36 with such moments, the U lowered the energy above the hull in 28, and by over 100 meV per atom in 11."]}, "run_times": {"this_property": ["r²SCAN+U finite-difference Γ-point phonons with their ground state (28 atoms, 24 k-points, spin-polarised): 17 min on 16 vCPUs (AMD EPYC).", "r²SCAN+U single point with Berry-phase polarisation, 85 runs (28 atoms, 40 k-points, spin-polarised): 24 to 45 s each on 16 vCPUs, summing to 42 min.", "HSE06 single point (28 atoms, 8 k-points, spin-polarised): 7.0 min on 16 vCPUs (AMD EPYC).", "HSE06 DFPT permittivity and Born charges with their ground state (28 atoms, 8 k-points, further k-points of its own for the field's response, spin-polarised): 8.4 min on 32 vCPUs (AMD EPYC).", "PBEsol+U single point (28 atoms, 24 k-points, spin-polarised): 43 s on 4 vCPUs (AMD EPYC).", "PBEsol+U single point (28 atoms, 96 k-points, spin-polarised): 48 s on 16 vCPUs (AMD EPYC).", "PBEsol+U relaxation (28 atoms, 24 k-points, spin-polarised, 7 steps): 31 s on 16 vCPUs (AMD EPYC).", "PBEsol+U single point with band energies, 3 runs (28 atoms, 96 k-points, spin-polarised): from 74 s (bands at 43 k-points) to 2.3 min (bands at 39 k-points) on 16 vCPUs, summing to 4.8 min.", "PBEsol+U DFPT Γ-point phonons, permittivity and Born charges with their ground state (28 atoms, 24 k-points, further k-points of its own for the field's response, spin-polarised): 3.6 min on 16 vCPUs (AMD EPYC).", "Together these used 25 vCPU-hours."]}}